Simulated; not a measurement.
{"formula": "Ba2IrO6", "space_group": "P6_3mc", "property": "surface energy and work function", "of": {"face": "(1 0 -1 0)", "termination": "half a plane of Ba, with O at 0.14 Å beneath it as cut"}, "method": {"name": "r²SCAN on a slab", "program": "dft", "known_error": "In our r²SCAN tests on four faces of Fe and Ni, work functions were 0.25 to 1.0 eV too low, and Fe's mean surface energy matched measurement; other magnets' are untested."}, "notes": ["The slab was started in the crystal's magnetic order, and no other was tried at the face.", "The surface stress is rough: in our test on one face of a metal, it went from 0.8 to 1.9 N/m with the mesh and the thickness.", "The moments are sizes, for each element's outermost atoms, however deep those lie. Each is within a sphere whose radius is about 0.4 of its atom's shortest bond, so a change in that bond at the face changes the value by that alone.", "The cut leaves half of one plane on each side, and a face that ends in a whole plane can have very different values.", "The cut breaks 30.1 Ba–O (2.82 to 2.98 Å) bonds per nm², for the two new faces together.", "The slab is bare and stoichiometric. A learned potential (PET-OMat) chose its cut and starting positions, from which r²SCAN relaxed it. A reconstruction may have been missed, and no other thickness was tried.", "The values leave out spin–orbit coupling.", "The remaining notes are on the crystal's structure and ground state.", "Without a U, r²SCAN can turn an insulating oxide or halide with moments into a metal.", "The magnetic orders were compared without spin–orbit coupling, which is strong on Ir, and can change which is lowest.", "r²SCAN can give a metal moments that are too large, or that the real one lacks, and can choose the wrong order."], "caution": "The crystal's structure or ground state is in some doubt; see the notes after the results.", "structure": {"cell": {"a": 5.732, "c": 9.283}, "sites": [["Ba", "2a", 0, 0, 0], ["Ba", "2b", "1/3", "2/3", 0.2349], ["Ir", "2b", "1/3", "2/3", 0.8495], ["O", "6c", 0.1762, 0.8238, 0.7397], ["O", "6c", 0.4856, 0.5144, 0.9686]], "relaxed_in": "r²SCAN", "starting_structure": "a calculated one from the Alexandria database", "slab": {"atoms": 54, "thickness_A": 14.9, "surface_cell": {"a": 5.73, "b": 9.28, "gamma": 90.0}}}, "values": {"surface_energy_J_per_m2": 0.62, "work_function_eV": 4.38, "tensile_surface_stress_averaged_over_directions_N_per_m": -0.2, "outer_atoms_move_out_from_slab_middle_A": {"Ba": -0.38}, "moment_within_spheres_of_topmost_atoms_μB": {"Ir": 0.34}, "their_moment_within_spheres_in_the_crystal_μB": {"Ir": 0.36}}, "ground_state": {"method": "r²SCAN", "program": "dft", "energy_above_hull_meV_per_atom": 73, "magnetic_order": "ferromagnetic"}, "notes_on_the_results": {"notes": ["The remaining notes are on the crystal's structure and ground state.", "The Ir ions lie on a symmetry axis and, by a rough count from the net moment, may have their d level partly filled. Uniform strains that split it led to no clearly lower state, but no run started from a Jahn–Teller distortion that alternates from ion to ion. So r²SCAN could have missed a gap that needs such a distortion, or an order of the orbitals or charges.", "Spin–orbit coupling takes the ground state's density of states at the Fermi level from 0.38 to 0.60 per eV per atom. So large a change may come from a sharp peak, and is then unreliable."]}, "run_times": {"this_property": ["The learned potential PET-OMat, first guess at the structure, which DFT may not use (18 atoms): 7 s on 4 vCPUs (Intel Xeon).", "The learned potential PET-OMat, screening and relaxations of candidate slabs, 4 runs: from 65 s (at most 96 atoms, 1 face) to 5.0 min (at most 96 atoms, 10 faces) on 16 vCPUs (AMD EPYC), summing to 11 min.", "r²SCAN relaxation in a fixed cell, 3 runs (spin-polarised, cell with vacuum): from 75 s (36 atoms, 49 k-points, 5 steps) to 6.4 min (54 atoms, 28 k-points, 8 steps) on 16 vCPUs (AMD EPYC), summing to 11 min.", "r²SCAN single point, 6 runs (spin-polarised): from 29 s (18 atoms, 700 k-points) to 5.0 min (54 atoms, 50 k-points, cell with vacuum) on 16 vCPUs (AMD EPYC), summing to 14 min.", "Together these used 9.8 vCPU-hours.", "These runs were for 3 cuts of its faces together."]}}